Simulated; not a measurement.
{"series": "Substitutional Al at the perfect 60° dislocation (glide set) in diamond-cubic elements", "what_changes": "the host", "about": "These values are gathered from the members' own records, and the series may have further members that aren't given here. A pair of members is compared in the methods that have both. The methods disagree on it if two put it in opposite orders, each by more than any stated margin, and it's otherwise too close to tell if one is within that margin. Signs are counted likewise. A percentage is null where the mean size is within the margin. Agreement between methods doesn't show that they're right.", "quantities": [{"quantity": "the binding energy at the best place found, with the Fermi level at mid-gap unless a note says otherwise, in eV (positive for attraction)", "methods_and_checks": ["Plane-wave PAW DFT, on periodic arrays of dislocations 1 to 4 nm apart. r²SCAN relaxed the structures, and the other methods are single points. This kind of calculation missed its small check against measurements. In Si, r²SCAN binds neutral O 44% and neutral B 90% more strongly than measured, and neutral Au 53% more weakly, though measurements average over sites. A weaker check of sites, mostly against images of nitride alloys, passed with 9 of 10: in eight cases in GaN, AlN and diamond (four from one experiment) r²SCAN puts the solute on the observed side of the core, as its size alone would, and in GaN it picks the dislocation that gathers more Al, but not the one that gathers more Mg. Binding energies in other hosts, and the charge levels, are unchecked."], "members": [{"member": "diamond", "note": "Its charge is −1 at the core and −1 in the perfect crystal.", "r²SCAN": 5.4, "HSE06": 5.43, "dielectric-dependent r²SCAN hybrid": 5.51}, {"member": "Si", "note": "Its charge is −1 at the core and −1 in the perfect crystal. In r²SCAN the clean cell would itself take up charge at that Fermi level, so the neutral line isn't the true reference there.", "r²SCAN": 0.8, "HSE06": 0.82, "dielectric-dependent r²SCAN hybrid": 0.82}], "agreement": {"margin": 0.03, "all methods": {"on_each_member's_sign": {"agree": 2, "disagree": 0}, "on_each_pair's_order": {"agree": 1, "disagree": 0}}, "HSE06 against r²SCAN": {"on_each_member's_sign": {"agree": 2, "disagree": 0}, "on_each_pair's_order": {"agree": 1, "disagree": 0}, "mean_difference": 0.025, "mean_absolute_difference_as_percent_of_the_mean_size": 0.8, "mean_absolute_difference_in_changes_between_members_as_percent_of_their_mean_size": 0.2}, "dielectric-dependent r²SCAN hybrid against r²SCAN": {"on_each_member's_sign": {"agree": 2, "disagree": 0}, "on_each_pair's_order": {"agree": 1, "disagree": 0}, "mean_difference": 0.065, "mean_absolute_difference_as_percent_of_the_mean_size": 2.1, "mean_absolute_difference_in_changes_between_members_as_percent_of_their_mean_size": 2.0}}}]}